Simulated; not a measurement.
{"formula": "Nb6Mo5Cu", "space_group": "Immm", "property": "Bader charges", "method": {"name": "r²SCAN, with Bader's analysis of the density", "program": "our DFT code", "known_error": "In our tests on over 100 crystals, our DFT code's and VASP's mean charges of an element differed by 0.01 e in the median, and by about 0.3 e at most, in perchlorates, where our DFT code's match a calculation with all the electrons."}, "notes": ["Sites are numbered by element in the order of the structure's list, and are given only where an element's atoms differ by 0.05 e or more.", "A Bader charge is not an oxidation state: in a salt it's usually smaller, and in an alloy it also counts how the atoms share the space.", "Our own script averages the atoms' charges, and gives any maximum of the density on a bond between two like atoms of a non-metal or metalloid to those atoms.", "Electrons between the atoms, as in an electride, count as an atom's unless the density has a maximum there."], "structure": {"cell": {"a": 4.515, "b": 6.426, "c": 13.613}, "sites": [["Nb", "4g", 0, 0.2449, 0], ["Nb", "8l", 0, 0.2512, 0.3328], ["Mo", "2b", 0, 0.5, 0.5], ["Mo", "4i", 0, 0, 0.1671], ["Mo", "4j", 0.5, 0, 0.338], ["Cu", "2c", 0.5, 0.5, 0]], "relaxed_in": "r²SCAN", "starting_structure": "a calculated one from the Alexandria database"}, "values": {"mean_charges_e": {"Nb": 0.63, "Mo": -0.61, "Cu": -0.72}, "charges_of_unlike_sites_e": {"Mo1": -0.67, "Mo2": -0.55, "Mo3": -0.64}, "mean_basin_volumes_Å3": {"Nb": 15.1, "Mo": 18.3, "Cu": 15.1}}, "ground_state": {"method": "r²SCAN", "program": "our DFT code", "energy_above_hull_meV_per_atom": 53, "magnetic_order": "none"}, "run_times": {"this_property": ["Our DFT code, r²SCAN single point with Bader charges (12 atoms, 480 k-points): 16 s on 16 vCPUs (AMD EPYC)."]}}